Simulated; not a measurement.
{"formula": "SrSiO3", "space_group": "C2/c", "property": "quasiparticle band gap", "method": {"name": "G₀W₀ from r²SCAN, without phonons or spin–orbit coupling, but for the values that name the coupling", "program": "dft", "known_error": "In our tests on 11 crystals to which it gave over 7 eV, G₀W₀ from r²SCAN missed the measured band gap by 0.45 eV on average and by up to 0.9, and was too wide in all five oxides and too narrow in three of four fluorides."}, "notes": ["Those differ slightly, which adds to the error of any difference between the runs, and can by itself fail a check.", "For the gap with spin–orbit coupling, each band edge is moved as the coupling moves it in r²SCAN.", "Excitons absorb light below this gap: by some tens of meV in a covalent semiconductor, by up to several tenths of an eV in an oxide, and by 1 to 4 eV where molecular ions or separate groups, such as NO₂⁻ or VO₄³⁻, hold them.", "The DFT code gives the quasiparticle levels, and our own scripts extrapolate them in plane waves and k-points and interpolate them onto a denser mesh of k-points.", "Coordinates of k are in the reciprocal axes of the conventional cell."], "caution": "Some of these results are doubtful; see the notes after them.", "structure": {"cell": {"a": 12.346, "b": 7.152, "c": 10.892, "beta": 111.61}, "sites": [["Sr", "4c", 0.25, 0.25, 0], ["Sr", "8f", 0.0869, 0.2404, 0.4991], ["Si", "4e", 0, 0.8316, 0.25], ["Si", "8f", 0.1239, 0.4579, 0.2463], ["O", "4e", 0, 0.3686, 0.25], ["O", "8f", 0.0472, 0.0654, 0.8892], ["O", "8f", 0.1067, 0.3105, 0.7482], ["O", "8f", 0.127, 0.4079, 0.105], ["O", "8f", 0.2224, 0.4059, 0.3846]], "relaxed_in": "r²SCAN", "starting_structure": "a measured one from the Crystallography Open Database"}, "values": {"band_gap_eV": 7.85, "gap_type": "indirect, but nearly direct", "valence_top_at": "zone-boundary point k = (0, 0, 0.5)", "conduction_bottom_at": "Γ", "least_direct_gap_eV": 7.9, "least_direct_gap_at": "Γ", "numerical_error_eV": 0.1, "quasiparticle_weight_at_valence_top": 0.8, "quasiparticle_weight_at_conduction_bottom": 0.87, "gap_between_the_same_states_in_r²SCAN_eV": 5.34, "gap_between_the_same_states_with_bare_exchange_eV": 14.5, "band_gap_with_spin_orbit_eV": 7.85, "least_direct_gap_with_spin_orbit_eV": 7.9}, "ground_state": {"method": "r²SCAN", "program": "dft", "energy_above_hull_meV_per_atom": 0, "band_gap_eV": 5.33, "magnetic_order": "none"}, "notes_on_the_results": {"notes": ["Other k-points, in another valley or along a flat band, lie so near an edge in energy that whether the gap is direct is too close to tell. Taken at face value, the valence band is about as high at a point near k = (0.4, 0.17, 0.15) as at the zone-boundary point k = (0, 0, 0.5).", "On 15 k-points, with the screening and the empty bands cut off at 100 eV, G₀W₀'s gap is an unconverged 7.20 eV. Extrapolating the mesh, from 8 and 15 points, changes that by −0.01 eV. Extrapolating the basis, by runs with harder PAW files and cutoffs of up to 260 eV on a coarser mesh, and by a remainder that is fitted to higher cutoffs in small cells, changes it by +0.66 eV. An edge lies between the mesh's points, where the correction is interpolated. The numerical error is about ±0.10 eV, mostly from the basis.", "Leaving out phonons usually makes so wide a gap wider than the real one, but G₀W₀ itself can fall short here, and the two errors then partly cancel: against measured gaps with the phonons' narrowing removed, G₀W₀ from r²SCAN was 0.3 eV too narrow in MgO and 0.9 in LiF.", "Spin–orbit coupling changes r²SCAN's gap by under 0.02 eV."]}, "run_times": {"this_property": ["G₀W₀@r²SCAN quasiparticle energies with their ground state, 2 runs (30 atoms, 1,111 bands, 100 eV screening cutoff): 28 s (2×2×2 k-mesh) and 35 s (15 k-points) on 16 vCPUs (AMD EPYC).", "G₀W₀@r²SCAN quasiparticle energies with their ground state (30 atoms, 3 k-points, 1,111 bands, 100 eV screening cutoff): 27 s on 4 vCPUs (AMD EPYC).", "G₀W₀@r²SCAN quasiparticle energies with their ground state, 2 runs (30 atoms, 3 k-points): 2.5 min (1,188 bands, 105 eV screening cutoff) and 8.6 min (2,248 bands, 165 eV screening cutoff) on 16 vCPUs (AMD EPYC).", "G₀W₀@r²SCAN quasiparticle energies with their ground state (30 atoms, 3 k-points, 4,352 bands, 260 eV screening cutoff): 18 min on 60 vCPUs (Intel Xeon).", "r²SCAN single point with band energies (30 atoms, 24 k-points, bands at 6 k-points): 16 s on 4 vCPUs (AMD EPYC).", "r²SCAN+SOC single point with band energies (30 atoms, 24 k-points, with a search for the band edges over many further k-points): 34 s on 16 vCPUs (AMD EPYC).", "Together these used 21 vCPU-hours."]}}